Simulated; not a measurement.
{"material": "amorphous Si₇₆Y₁₇B₇ oxide", "family": "silicate glasses and oxynitrides", "design": {"base": "Si", "second": "Y", "second_percent": 17, "third": "B", "third_percent": 7, "fourth": null, "fourth_percent": 0, "nitrogen": 0}, "nominal_atomic_percent": {"B": 2.43, "O": 65.28, "Si": 26.39, "Y": 5.9}, "method": "One cell of this glass, which learned potentials quenched from the melt and DFT then relaxed. One cell's values scatter about the glass's. Springs kept the hot anions from pairing. So fast a quench leaves more disorder than a real glass has, and the composition may really crystallise or unmix. VASP then calculated the cells in r²SCAN+rVV10 at one k-point, without spin. A cell counts as relaxed if no force is over 0.15 eV/Å. A learned potential proposes how the ions follow a strain or a field, and directions in which it slides are pinned. That can leave one cell's modulus a fifth too high. The moduli are Voigt's averages, an upper bound. Neighbours are counted within 1.32 times the cation's usual distance to its three nearest anions, and their means are over the cations. The mean bond length averages each kind of bond's median. The formation energy is from the elements' crystals and molecules, whose runs had their own cutoff and k-meshes, with no correction. The electrons' responses are plain r²SCAN's. The spectrum is of independent electrons on a finer mesh, with the empty bands raised by HSE06's shift. Tauc's line is fitted where α is 30,000 to 200,000 per cm, and no gap is given where it ends well below the cells' lowest transitions. The index is at 633 nm, from ε∞ in a finite field, with that spectrum's dispersion.", "check_against_measurements": {"summary": "Against measurements on dense films and bulk glasses of oxides and oxynitrides, this method's mean error, and its root-mean-square error in a change, were: density 1% low and 5% (45 cases); Young's modulus 18% low and 21% (29 cases); index 1% high and 3% (34 cases); dielectric constant κ 3% low and 37% (76 cases); Tauc gap 13% low and 23% (31 cases, and 1 with no value). Over amorphous materials of all sorts, they were 1% high and 2% for 50 bond lengths, and 1% high and 13% for 53 coordination numbers. No formation energy or thermal conductivity was compared.", "properties": {"density": {"bar": "met", "least_change_taken_as_resolved": "12%"}, "Young's modulus": {"bar": "missed, with an error in a change of 21% (23% among films), against a bar of 11% and 64% for predicting no change", "least_change_taken_as_resolved": "26%"}, "refractive index": {"bar": "missed, with an error in a change of 4.1% among films, against a bar of 3.5% and 19% for predicting no change", "least_change_taken_as_resolved": "7%"}, "dielectric constant κ": {"bar": "missed, with an error in a change of 37% (45% among films), against a bar of 15% and 90% for predicting no change", "least_change_taken_as_resolved": "57%"}, "Tauc gap": {"bar": "missed, with an error in a change of 23%, against a bar of 9% and 39% for predicting no change", "least_change_taken_as_resolved": "26%"}, "mean bond length": {"bar": "missed, with an error in a change of 2.7% among films, against a bar of 2% and 22% for predicting no change", "least_change_taken_as_resolved": "4%"}, "mean coordination number": {"bar": "missed, with an error in a change of 13% (15% among films), against a bar of 10% and 69% for predicting no change", "least_change_taken_as_resolved": "17%"}}}, "caution": "Some of these results are doubtful; see the notes after them.", "atoms_in_the_cell": {"B": 2, "O": 64, "Si": 26, "Y": 6}, "density_g_per_cm3": 2.769, "youngs_modulus_gpa": 60.052, "mean_coordination": 4.324, "mean_bond_length_angstrom": 1.786, "formation_energy_ev_per_atom": -3.076, "bulk_modulus_gpa": 37.747, "shear_modulus_gpa": 24.316, "failures": [], "structure_from_the_learned_potential": {"cubic_cell_side_angstrom": 11.112, "positions_angstrom": {"B": [[9.694, 6.126, 9.564], [4.181, 6.029, 5.483]], "O": [[2.705, 10.108, 1.084], [7.671, 2.937, 8.273], [10.342, 11.095, 7.047], [4.493, 10.787, 10.444], [1.559, 5.008, 4.626], [7.159, 5.015, 1.472], [6.581, 6.849, 10.824], [8.943, 7.098, 5.668], [10.438, 4.957, 6.002], [10.894, 0.346, 10.065], [1.481, 9.874, 7.254], [0.369, 4.317, 1.359], [4.024, 4.711, 5.278], [4.3, 11.085, 7.951], [4.2, 6.498, 6.797], [4.52, 9.121, 6.268], [10.704, 8.857, 8.611], [10.909, 5.689, 9.268], [8.123, 0.031, 3.204], [8.502, 9.278, 6.799], [1.239, 1.387, 8.124], [8.572, 6.303, 8.777], [1.19, 0.594, 5.486], [9.218, 3.826, 0.512], [6.522, 7.483, 6.561], [5.749, 4.578, 8.787], [7.996, 8.746, 9.808], [5.213, 2.032, 9.195], [1.325, 9.333, 3.224], [10.784, 10.139, 1.333], [9.032, 5.312, 3.763], [7.394, 8.85, 4.429], [0.357, 2.892, 10.234], [6.851, 3.126, 10.768], [6.104, 1.503, 3.932], [9.874, 9.248, 3.683], [1.797, 7.445, 8.613], [10.96, 7.513, 1.974], [5.933, 2.764, 6.292], [5.557, 7.107, 2.169], [6.092, 0.362, 1.525], [0.687, 7.218, 5.839], [3.232, 4.063, 2.752], [4.316, 6.934, 4.477], [2.271, 1.084, 10.55], [10.523, 1.648, 1.189], [5.021, 7.991, 8.706], [2.056, 9.705, 9.772], [6.742, 10.976, 9.219], [6.237, 0.053, 6.15], [2.918, 6.958, 2.129], [9.307, 6.588, 10.856], [4.64, 5.374, 0.367], [2.636, 0.434, 3.221], [8.114, 1.98, 5.792], [7.882, 4.687, 6.147], [7.671, 2.438, 2.106], [3.994, 9.134, 3.12], [1.532, 5.174, 7.332], [8.665, 11.106, 11.075], [2.343, 5.322, 9.893], [7.927, 8.875, 1.806], [3.794, 0.4, 5.462], [2.583, 2.611, 4.817]], "Si": [[0.804, 5.627, 5.919], [11.03, 9.007, 2.482], [2.887, 10.693, 10.732], [8.259, 9.515, 3.221], [10.154, 0.221, 0.462], [6.35, 3.188, 9.229], [6.566, 1.486, 5.461], [7.955, 7.204, 10.038], [2.548, 1.039, 4.711], [10.724, 3.137, 0.566], [9.058, 5.47, 5.34], [0.94, 1.466, 9.711], [6.966, 1.054, 2.636], [2.702, 10.019, 2.685], [1.195, 8.956, 8.63], [1.331, 5.878, 8.77], [4.709, 10.696, 6.452], [4.152, 7.503, 2.969], [0.789, 0.282, 7.016], [5.943, 6.037, 1.023], [7.478, 3.235, 6.68], [7.748, 8.21, 5.875], [7.657, 3.523, 0.949], [5.253, 0.427, 9.164], [5.061, 7.874, 7.124], [2.879, 4.096, 4.292]], "Y": [[9.773, 5.802, 1.88], [10.593, 8.915, 6.051], [6.774, 9.952, 0.233], [8.932, 10.421, 8.684], [4.399, 6.017, 9.314], [2.505, 5.163, 1.141]]}}, "structure_relaxed_by_dft": {"cubic_cell_side_angstrom": 11.146, "positions_angstrom": {"B": [[9.725, 6.15, 9.583], [4.202, 6.037, 5.476]], "O": [[2.722, 10.149, 1.095], [7.692, 2.956, 8.298], [10.374, 11.122, 7.088], [4.512, 10.819, 10.476], [1.564, 5.035, 4.649], [7.166, 5.025, 1.472], [6.606, 6.858, 10.855], [8.955, 7.112, 5.683], [10.47, 4.988, 6.015], [10.942, 0.345, 10.111], [1.485, 9.911, 7.299], [0.368, 4.344, 1.358], [4.03, 4.718, 5.269], [4.331, 11.113, 7.981], [4.215, 6.516, 6.788], [4.502, 9.156, 6.287], [10.746, 8.89, 8.658], [10.941, 5.723, 9.285], [8.153, 0.035, 3.211], [8.546, 9.294, 6.828], [1.238, 1.387, 8.159], [8.595, 6.337, 8.799], [1.195, 0.584, 5.518], [9.247, 3.838, 0.527], [6.526, 7.542, 6.572], [5.766, 4.59, 8.829], [8.02, 8.77, 9.854], [5.248, 2.026, 9.231], [1.333, 9.355, 3.227], [10.827, 10.179, 1.343], [9.064, 5.334, 3.77], [7.436, 8.893, 4.451], [0.35, 2.897, 10.268], [6.888, 3.137, 10.795], [6.135, 1.507, 3.948], [9.916, 9.289, 3.692], [1.799, 7.471, 8.64], [10.987, 7.544, 1.976], [5.956, 2.767, 6.311], [5.573, 7.136, 2.157], [6.11, 0.351, 1.542], [0.692, 7.251, 5.862], [3.22, 4.089, 2.752], [4.352, 6.943, 4.47], [2.283, 1.083, 10.585], [10.566, 1.661, 1.198], [5.011, 7.998, 8.718], [2.071, 9.729, 9.818], [6.776, 11.007, 9.251], [6.245, 0.045, 6.159], [2.93, 6.989, 2.129], [9.329, 6.597, 10.89], [4.644, 5.398, 0.361], [2.645, 0.419, 3.249], [8.138, 1.971, 5.82], [7.915, 4.686, 6.155], [7.685, 2.44, 2.102], [4.008, 9.16, 3.13], [1.532, 5.204, 7.353], [8.707, 11.145, 11.122], [2.342, 5.336, 9.92], [7.964, 8.902, 1.821], [3.797, 0.432, 5.503], [2.559, 2.618, 4.807]], "Si": [[0.805, 5.656, 5.941], [11.068, 9.042, 2.488], [2.906, 10.726, 10.772], [8.298, 9.553, 3.236], [10.199, 0.229, 0.471], [6.373, 3.195, 9.262], [6.586, 1.483, 5.481], [7.979, 7.224, 10.073], [2.545, 1.043, 4.732], [10.759, 3.153, 0.571], [9.084, 5.487, 5.354], [0.947, 1.468, 9.748], [6.989, 1.056, 2.645], [2.714, 10.045, 2.696], [1.204, 8.988, 8.674], [1.332, 5.904, 8.796], [4.712, 10.732, 6.471], [4.171, 7.527, 2.971], [0.789, 0.282, 7.049], [5.955, 6.056, 1.015], [7.504, 3.237, 6.7], [7.775, 8.241, 5.897], [7.68, 3.535, 0.952], [5.282, 0.417, 9.197], [5.055, 7.901, 7.132], [2.869, 4.107, 4.297]], "Y": [[9.805, 5.832, 1.889], [10.634, 8.946, 6.073], [6.825, 9.996, 0.246], [8.97, 10.434, 8.724], [4.4, 6.024, 9.333], [2.507, 5.192, 1.142]]}}, "notes_on_the_results": {"known_limit": "Over the 6 cells of amorphous Si₇₆Y₁₇B₇ oxide, 2 of the 14 B atoms have only two neighbours. The learned potential's fast quench often leaves such atoms, so boron's coordination here, and the properties that depend on it, needn't be a real glass's."}, "run_times": ["melt and quench on the learned potential PET-MAD-S 1.6 (with VASP's single points, to correct its pressure), 6 runs (98 atoms): 6,956 to 8,759 s each on 4 vCPUs (AMD EPYC).", "r²SCAN+rVV10 relaxation in VASP, 6 runs (98 atoms): 244 to 967 s each on 16 vCPUs (AMD EPYC, Intel Xeon).", "r²SCAN response to a field in VASP, 4 runs (98 atoms): 1,229 to 2,014 s each on 16 vCPUs (AMD EPYC).", "r²SCAN+rVV10 force constants in VASP, 4 runs (98 atoms): 377 to 905 s each on 16 vCPUs (AMD EPYC, Intel Xeon).", "r²SCAN+rVV10 elastic constants in VASP, 6 runs (98 atoms): 681 to 2,600 s each on 16 vCPUs (AMD EPYC, Intel Xeon).", "HSE06 levels in VASP, 4 runs (98 atoms): 123 to 208 s each on 16 vCPUs (AMD EPYC, Intel Xeon).", "r²SCAN optical spectrum in VASP, 4 runs (98 atoms): 477 to 693 s each on 16 vCPUs (AMD EPYC, Intel Xeon).", "r²SCAN response to a field in VASP (again, by damped steps, as the Born charges had missed their sum rule) (98 atoms): 1,943 s on 16 vCPUs (AMD EPYC)."]}